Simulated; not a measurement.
{"formula": "FrNiI3", "space_group": "P6_3/mmc", "property": "electric field gradients and quadrupole couplings", "method": {"name": "r²SCAN+U+rVV10 (U = 2.4 eV on Ni)", "program": "our DFT code", "known_error": "In our tests on 74 crystals, none a known magnet or with a U, 83 quadrupole couplings lay typically 10% from the measured ones, but small ones can be far off, and in four salts with nearly degenerate d orbitals Fe's Mössbauer splittings were mostly 1.6 to 3 times too large."}, "notes": ["The gradients are for atoms at rest. Vzz is the tensor's principal value of largest size. A coupling is the size of eQVzz/h, for the isotope's tabulated quadrupole moment Q (Stone, IAEA, INDC(NDS)-0833, 2021).", "Spin–orbit coupling is left out, which can move the gradients at and beside I. In our tests it moved some heavy elements' by next to nothing, and Bi's in Bi₂Se₃ by over half.", "The gradient at Ni is less sure than the known error says. In our repeats of gradients over 0.3 × 10²¹ V/m² that passed our other checks, our DFT code's and VASP's sizes differed by over a quarter at 17 of 48 sites of Ni and 12 of 44 of Ir, against 4% of all others.", "We haven't compared a gradient at Fr with measurement, so the known error doesn't cover it.", "The gradients are those of the magnetic state, whose order, uneven filling of the orbitals or slight distortion can give a site a gradient or an asymmetry that the structure's symmetry forbids. Where it makes a site's atoms differ, the largest is given. An NQR line leaves out the hyperfine field of that order, which would split it.", "The remaining notes are on the crystal's structure and ground state.", "Nearly all the compounds of Fr from which the hull is built are copies of like elements' compounds, so a missing competing phase is likelier than usual.", "In our tests on five chlorides and bromides, the gap in r²SCAN with a U was up to 1.5 eV too narrow.", "With spin–orbit coupling a gap in r²SCAN+U+rVV10 is usually too narrow, so it needn't be nearer the real one than the gap without.", "r²SCAN+U+rVV10 can choose the wrong magnetic order, or give one to a crystal that really has none."], "caution": "The crystal's structure or ground state is in some doubt; see the notes after the results.", "values": {"sites": {"Fr": {"Vzz_1e21_V_per_m2": 8.44, "asymmetry": 0.01}, "Ni": {"Vzz_1e21_V_per_m2": 0.41, "asymmetry": 0.11, "isotope": "61Ni", "quadrupole_coupling_size_MHz": 1.6, "highest_NQR_line_MHz": 0.8}, "I": {"Vzz_1e21_V_per_m2": -27.2, "asymmetry": 0.55, "Vzz_axis": "at right angles to c", "isotope": "127I", "quadrupole_coupling_size_MHz": 452, "highest_NQR_line_MHz": 129}}}, "structure": {"cell": {"a": 8.059, "c": 6.717}, "sites": [["Fr", "2c", "1/3", "2/3", 0.25], ["Ni", "2a", 0, 0, 0], ["I", "6h", 0.8413, 0.6826, 0.25]], "relaxed_in": "r²SCAN+U+rVV10 (U = 2.4 eV on Ni)", "starting_structure": "a guess, made by putting other elements into another crystal's structure, with its cell estimated from like compounds, by learned potentials and a fit to DFT's volumes"}, "ground_state": {"method": "r²SCAN+U+rVV10", "program": "our DFT code", "energy_above_hull_meV_per_atom": 0, "magnetic_order": "antiferromagnetic"}, "notes_on_the_results": {"notes": ["By Löwdin's projections, I's p orbital along the axis of Vzz holds 1.95 electrons, and the two across it 1.79 each on average. These counts move charge from anions to cations, so they compare only between sites with like neighbours, and to about 0.03 electron. In our tests an imbalance of under 0.2 electron followed the gradient poorly.", "The remaining notes are on the crystal's structure and ground state.", "The ground state's band edges weren't searched for again with spin–orbit coupling, so its gap with that may be too wide."]}, "run_times": {"this_property": ["Our DFT code, r²SCAN+U+rVV10 single point with electric field gradients (20 atoms, 108 k-points, spin-polarised): 2.4 min on 16 vCPUs (Intel Xeon).", "Our DFT code, r²SCAN+U+rVV10 single point (20 atoms, 108 k-points, spin-polarised): 2.2 min on 16 vCPUs (AMD EPYC).", "Together these used 74 vCPU-minutes."]}}